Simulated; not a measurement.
{"formula": "Sc4GeC2Bi", "space_group": "P-6m2", "property": "electric field gradients and quadrupole couplings", "method": {"name": "r²SCAN", "program": "dft", "known_error": "In our tests on 74 crystals, 83 quadrupole couplings of various elements lay typically 10% from the measured ones, and within 25% four times in five, though small ones can be far off."}, "notes": ["The gradients are for atoms at rest. Vzz is the tensor's principal value of largest size. A coupling is the size of eQVzz/h, for the isotope's tabulated quadrupole moment Q (Stone, IAEA, INDC(NDS)-0833, 2021, and for Bi arXiv:2503.19488). A site's number counts its element's sites in the structure's order. The gradients are calculated with harder PAW data than usual, which can change the gradients at elements other than Bi by about a tenth.", "Spin–orbit coupling is left out, which can move the gradients at and beside Bi. In our tests it moved some heavy elements' by next to nothing, and Bi's in Bi₂Se₃ by over half."], "caution": "Some of these results are doubtful; see the notes after them.", "structure": {"cell": {"a": 3.397, "c": 14.203}, "sites": [["Sc", "2g", 0, 0, 0.3215], ["Sc", "2h", "1/3", "2/3", 0.1516], ["Ge", "1a", 0, 0, 0], ["C", "2i", "2/3", "1/3", 0.2419], ["Bi", "1d", "1/3", "2/3", 0.5]], "relaxed_in": "r²SCAN", "starting_structure": "a calculated one from the Open Quantum Materials Database"}, "values": {"sites": {"Sc1": {"Vzz_1e21_V_per_m2": 2.48, "asymmetry": 0.0, "isotope": "45Sc", "quadrupole_coupling_size_MHz": 13.2, "highest_NQR_line_MHz": 2.83}, "Sc2": {"Vzz_1e21_V_per_m2": -0.22, "asymmetry": 0.0, "isotope": "45Sc", "quadrupole_coupling_size_MHz": 1.17, "highest_NQR_line_MHz": 0.25}, "Ge": {"Vzz_1e21_V_per_m2": -25.2, "asymmetry": 0.0, "isotope": "73Ge", "quadrupole_coupling_size_MHz": 119, "highest_NQR_line_MHz": 19.9}, "C": {"Vzz_1e21_V_per_m2": 0.48, "asymmetry": 0.0}, "Bi": {"Vzz_1e21_V_per_m2": -81.7, "asymmetry": 0.0, "Vzz_axis": "along c", "isotope": "209Bi", "quadrupole_coupling_size_MHz": 834, "highest_NQR_line_MHz": 139}}}, "ground_state": {"method": "r²SCAN", "program": "dft", "energy_above_hull_meV_per_atom": 10, "magnetic_order": "none"}, "notes_on_the_results": {"notes": ["By Löwdin's projections, Bi's p orbital along the axis of Vzz holds 1.47 electrons, and the two across it 1.07 each on average. These counts move charge from anions to cations, so they compare only between sites with like neighbours, and to about 0.03 electron. In our tests such counts followed large changes of a gradient, but not always those of about 10%.", "At Sc1, Sc2, Ge and C, a coarser mesh of k-points may change the gradient by up to a quarter, or by 0.04 × 10²¹ V/m² where it is small."]}, "run_times": {"this_property": ["r²SCAN single point with electric field gradients (8 atoms, 3,456 k-points, 800 eV cutoff): 47 s on 16 vCPUs (AMD EPYC).", "r²SCAN single point with electric field gradients (8 atoms, 1,805 k-points, 800 eV cutoff): 83 s on 4 vCPUs (AMD EPYC).", "r²SCAN single point (8 atoms, 900 k-points): 26 s on 4 vCPUs (AMD EPYC).", "Together these used 20 vCPU-minutes."]}}